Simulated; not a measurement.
{"formula": "C15H18N2O2S", "space_group": "P-1", "property": "point defect", "of": {"defect": "F on O's site", "site": ["O", "2i", 0.3694, 0.4019, 0.7136]}, "method": {"name": "r²SCAN+rVV10 supercell at one k-point, searched from several starting structures in PBEsol, corrected for its size, and set against HSE06's band edges", "program": "VASP 6.6.1, with our DFT code for the band edges and the permittivity, and pydefect 0.10.1 for the correction"}, "notes": ["Charges from +1 to −1 were calculated, in a supercell of 152 atoms whose images lie 8.7 Å apart. There, at one mean-value k-point, away from Γ, VASP relaxed twelve defect structures with PBEsol, and then, with r²SCAN+rVV10, the best at each charge that the defect held. A relaxation stops, often at its first step in the second functional, once it is predicted to gain under 4 meV more in the first or 8 meV in the second, and that gain is counted. One that runs out of steps may have up to 50 meV left. The size correction (after Kumagai and Oba) uses a static permittivity of 3.2 to 3.7 by axis. Of two sites it is on the one that is lowest at a charge of +1, by 0.08 eV in PBEsol. Its other charges were started only there, and on another site its levels may differ.", "Only the nearest neighbours are listed, so longer bonds may be left out.", "The remaining notes are on the crystal's structure and ground state.", "In a crystal of molecules, the gap in r²SCAN+rVV10 was typically 35 to 45% narrower than by G₀W₀ in our tests."], "caution": "Some of these results are doubtful; see the notes after them.", "values": {"stable_charges": null, "transition_levels": null, "formation_energy_with_fermi_level_at_valence_band_top_eV": null, "formation_energy_with_fermi_level_in_mid_gap_eV": null}, "structure": {"cell": {"a": 7.909, "b": 7.891, "c": 11.789, "alpha": 86.65, "beta": 80.67, "gamma": 66.58}, "sites": [["C", "2i", 0.0457, 0.2266, 0.0033], ["C", "2i", 0.0592, 0.3771, 0.8206], ["C", "2i", 0.1328, 0.5776, 0.1768], ["C", "2i", 0.1504, 0.2792, 0.912], ["C", "2i", 0.1424, 0.7343, 0.9929], ["C", "2i", 0.1719, 0.9429, 0.3199], ["C", "2i", 0.2175, 0.1887, 0.5674], ["C", "2i", 0.2242, 0.9666, 0.4317], ["C", "2i", 0.2282, 0.6365, 0.084], ["C", "2i", 0.2451, 0.4647, 0.2663], ["C", "2i", 0.2509, 0.7889, 0.8921], ["C", "2i", 0.3229, 0.0396, 0.6331], ["C", "2i", 0.3234, 0.8221, 0.4966], ["C", "2i", 0.3517, 0.2295, 0.9217], ["C", "2i", 0.3714, 0.861, 0.5982], ["H", "2i", 0.0208, -0.0074, 0.3245], ["H", "2i", 0.1147, 0.152, 0.0742], ["H", "2i", 0.0883, 0.2473, 0.4234], ["H", "2i", 0.1723, 0.4987, 0.354], ["H", "2i", 0.1607, 0.907, 0.8477], ["H", "2i", 0.2368, 0.7983, 0.2948], ["H", "2i", 0.2174, 0.0242, 0.2531], ["H", "2i", 0.2797, 0.3178, 0.2527], ["H", "2i", 0.3172, 0.6748, 0.8302], ["H", "2i", 0.3642, 0.0694, 0.71], ["H", "2i", 0.3662, 0.682, 0.4672], ["H", "2i", 0.3754, 0.603, 0.0832], ["H", "2i", 0.3752, 0.4849, 0.2582], ["H", "2i", 0.3602, 0.8228, 0.9184], ["H", "2i", 0.3804, 0.1602, 1.0034], ["H", "2i", 0.3829, 0.3522, 0.9188], ["H", "2i", 0.4485, 0.1394, 0.8523], ["H", "2i", 0.4498, 0.7474, 0.6496], ["O", "2i", 0.0696, 0.653, 0.6915], ["O", "2i", 0.3694, 0.4019, 0.7136], ["N", "2i", 0.1531, 0.3699, 0.5864], ["N", "2i", 0.1719, 0.1418, 0.4698], ["S", "2i", 0.1762, 0.4552, 0.6992]], "relaxed_in": "r²SCAN+rVV10", "starting_structure": "a measured one from the Crystallography Open Database"}, "ground_state": {"method": "r²SCAN+rVV10", "program": "our DFT code", "energy_above_hull_meV_per_atom": 171, "magnetic_order": "none"}, "notes_on_the_results": {"notes": ["The band edges are HSE06's, by our DFT code, 3.9 eV apart. Aligned by the mean electrostatic potential, HSE06's valence-band top lies 0.37 eV below r²SCAN+rVV10's, and its conduction-band bottom 0.41 eV above r²SCAN+rVV10's, whose gap is 3.17 eV with the supercell's settings. Unless it is said below, a deep level stays put while those edges move, so its depth changes by that edge's shift.", "The defect's levels aren't settled, since at a charge of −1 a run didn't finish or didn't settle.", "The study goes on without counting those runs of the defect, so none of the numbers below is settled. As the Fermi level rises through the gap, the defect's charge goes from +1 to 0, then −1. (+1/0) lies 1.94 eV above the valence-band top and 2.01 eV below the conduction-band bottom. (0/−1) lies 1.97 eV above the valence-band top and 1.98 eV below the conduction-band bottom. A missing state could only deepen the donor level.", "At a charge of +1, it has 1 S at 1.61 Å, where O had 1 S at 1.45 Å. At a charge of 0, with one unpaired electron and 66% of the atoms' spin on one S, one F and one N, it has 6 H at 1.99 to 2.34 Å and 1 S at 2.18 Å, where O had 1 S at 1.45 Å, and lies 0.7 Å off the site, and 2 H atoms have moved 0.8 to 1.0 Å off their sites. At a charge of −1, it has 5 H at 1.76 to 2.08 Å, where O had 1 S at 1.45 Å (of which 1 S is now 2.85 Å away), and lies 1.2 Å off the site, and 2 H atoms have moved 0.8 to 1.0 Å towards the defect's site.", "Formation energy, not settled: 2.27 eV with the Fermi level in mid-gap (0.33 eV at the valence-band top and 0.29 eV at the conduction-band bottom), with chemical potentials, counted from the elements at 0 K, of −3.71 eV for F and −2.56 eV for O, in equilibrium with elemental C, solid CH₄ from the Materials Project, solid H₂O from the Materials Project, solid (NH₄)₂S from OQMD, solid NH₄F from the Materials Project and solid (NH₄)₂S₅ from the Materials Project. By these energies the crystal can't form from H₂, N₂ and O₂ at 1000 K and 1 bar (−0.71 eV for H, −1.03 eV for N and −1.10 eV for O), so, of the growths that its competing phases allow, the one that needs the least of those gases is taken, whether or not it is the best. These energies put the crystal 171 meV per atom above its competing phases of other formulas, so it is taken as level with them, which narrows the chemical potentials' range or fixes them.", "At a charge of 0 the defect can capture an electron from the conduction-band bottom, which frees 1.98 eV. Its luminescence isn't settled, since its levels aren't, so these numbers are only for information. The atoms then move, by 5.9 amu^½ Å in mass-weighted distance, and give 1.19 eV to phonons, so the emission peaks at 0.79 eV. Of that relaxation, 0.09 eV is the correction for the cell's size, mostly for the ions' polarisation beyond it. The motion and its forces are only those within the cell. By the forces that set off that motion, the phonons' mean energy is 71 meV, and so the Huang–Rhys factor is 17. That makes the band 0.69 eV wide at half its height in the cold, and 0.73 eV at 300 K. The two states' parabolas cross 0.13 eV up, which is the classical barrier to capture without light. Any error in HSE06's gap passes into these energies.", "At a charge of −1 at least one starting structure didn't settle, or rearranged the whole cell, and is left out."], "on_the_method": {"known_error": "Twenty donors' levels were 0.15 eV from measured ones on average, but the seven deeper than 0.1 eV were 0.4 off and the worst 1.4; formation energies were 0.5 eV off for Schottky and Frenkel pairs, nearly all in halides, and a like calculation of neutral oxygen vacancies was 0.8 eV off."}}, "run_times": {"this_property": ["Our DFT code, r²SCAN single point, 2 runs (76 atoms): 17 s (18 k-points) and 33 s (75 k-points) on 16 vCPUs (Intel Xeon).", "Our DFT code, r²SCAN single point with band energies, 3 runs (76 atoms): from 13 s (18 k-points, bands at 45 k-points) to 30 s (18 k-points, bands at 96 k-points) on 16 vCPUs, summing to 67 s.", "Our DFT code, HSE06 single point with band energies (76 atoms, 12 k-points, bands at 1 k-point): 4.8 min on 32 vCPUs (Intel Xeon).", "Our DFT code, r²SCAN DFPT Γ-point phonons, permittivity and Born charges with their ground state (76 atoms, 18 k-points, further k-points of its own for the field's response): 4.6 min on 16 vCPUs (AMD EPYC).", "pydefect, finite-size charge corrections, 17 runs: 2 to 4 s each on 4 vCPUs, summing to 48 s.", "Its runs, timed or not, include those on the perfect crystal, and any on an element, but not those behind its hull of competing phases."]}}